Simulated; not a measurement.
{"formula": "Ni7SnAs2", "space_group": "I4/mmm", "property": "relaxed structure and formation energy", "method": {"name": "r²SCAN", "program": "dft", "known_error": "On magnetic metals in our tests, it missed measured formation enthalpies by 0.08 eV per atom and volumes by 2% on average. Its competing phases and elements may have used any of our builds. Put on one zero, their energies agreed within 0.13 meV per atom in nine of ten, but about one magnetic run in fifty ended in another state."}, "notes": ["A learned potential took the relaxation's first steps, and DFT finished it. No distortion of lower symmetry was looked for, except any that an order of spins or orbitals brings, so the crystal may be unstable against one.", "The values with spin–orbit coupling rest on a further run, with no atom moved and the spins started along c. All the others leave it out.", "The hull is built from a list of measured and predicted phases of these elements, in the same method. Most of those were relaxed by a learned potential and then loosely by DFT, which in a few left the potential's cell as it was.", "In our tests the cohesive energies of 22 transition metals missed by 0.4 eV per atom on average, and a compound carries its elements' errors in proportion.", "The states at the Fermi level are averaged over about 0.1 eV.", "A label such as Ni1 counts that element's sites, in the structure's order.", "Our list of phases has no other structure of this formula, so none was compared.", "r²SCAN puts grey tin, the reference for Sn, about 0.1 eV per atom too far below white tin, the metal (against the real difference in Mehl et al., arXiv:2010.07168). So a metal's formation energy can be about 0.1 eV too high for each Sn atom, as our fit to measured intermetallics also finds, with a wide scatter. That changes its energy above the hull only where elemental Sn is a competing phase."], "caution": "Some of these results are doubtful; see the notes after them.", "values": {"formation_energy_eV_per_atom": -0.197, "energy_above_hull_meV_per_atom": 14, "cohesive_energy_eV_per_atom": 4.35, "band_gap_eV": 0.0, "states_at_fermi_level_per_eV_per_atom": 0.53, "unenhanced_sommerfeld_coefficient_mJ_per_K2_per_mol_of_atoms": 1.25, "density_g_per_cm3": 8.71, "volume_Å3_per_atom": 12.95, "magnetic_order": "antiferromagnetic", "kind_of_order_is_decided_in_this_method": false, "net_moment_μB_per_formula_unit": 0.0, "formation_energy_with_spin_orbit_eV_per_atom": -0.196, "band_gap_with_spin_orbit_eV": 0.0, "states_at_fermi_level_with_spin_orbit_per_eV_per_atom": 0.53, "dimensions_of_bonding": 3, "is_polar": false, "nearest_neighbours_Å": {"Ni–As": 2.31, "Ni–Ni": 2.61, "Ni–Sn": 2.61}, "neighbours": {"Ni1": "8 Ni at 2.61 Å and 4 Sn at 2.66 Å [cuboctahedron]", "Ni2": "4 As at 2.35 Å and 6 Ni (4 at 2.66 and 2 at 2.76 Å) [NiAs₄ tetrahedron]", "Ni3": "2 As at 2.31 Å (109° apart), 7 Ni (2 at 2.61, 4 at 2.66 and 1 at 2.76 Å) and 2 Sn at 2.61 Å", "Sn": "12 Ni (8 at 2.61 and 4 at 2.66 Å) [cuboctahedron]", "As": "8 Ni (4 at 2.31 and 4 at 2.35 Å) [AsNi₈ cube]"}, "shortest_distances_of_other_pairs_Å": {"Sn–Sn": 3.76}, "lowest_mixture_of_other_formulas": [{"formula": "Ni5SnAs", "space_group": "P4/mmm", "share_of_atoms": 0.7, "formation_energy_eV_per_atom": -0.193, "structure_is_from": "OQMD"}, {"formula": "Ni12As5", "space_group": "I4/m", "share_of_atoms": 0.207, "formation_energy_eV_per_atom": -0.224, "structure_is_by_analogy": true}, {"formula": "Ni11As8", "space_group": "P4_12_12", "share_of_atoms": 0.093, "formation_energy_eV_per_atom": -0.309, "structure_is_from": "the Materials Project"}], "energy_above_that_mixture_meV_per_atom": 14}, "structure": {"cell": {"a": 3.764, "c": 18.278}, "sites": [["Ni", "2a", 0, 0, 0], ["Ni", "4d", 0, 0.5, 0.25], ["Ni", "8g", 0, 0.5, 0.0992], ["Sn", "2b", 0, 0, 0.5], ["As", "4e", 0, 0, 0.1729]], "relaxed_in": "r²SCAN", "before_relaxation": {"source": "a calculated one from the Alexandria database", "space_group": "I4/mmm", "cell": {"a": 3.812, "c": 18.414}, "sites": [["Ni", "2a", 0, 0, 0], ["Ni", "4d", 0, 0.5, 0.25], ["Ni", "8g", 0, 0.5, 0.0998], ["Sn", "2b", 0, 0, 0.5], ["As", "4e", 0, 0, 0.1733]]}}, "notes_on_the_results": {"notes": ["Through its 4 As, Ni2 shares edges with 6 Ni, and corners with 16 Ni (Ni–As–Ni 106 to 179°). Through its 2 As, Ni3 shares an edge with 1 Ni, and corners with 12 Ni (Ni–As–Ni 70 to 179°). That count leaves out Sn.", "The formation energy is relative to ferromagnetic fcc Ni, grey Sn and black As (not its usual form).", "The relaxed crystal is itself among the listed phases, one from Alexandria.", "The magnetic order is undecided, since the lowest states are too close to rank with confidence. DFT often gives a metal weak moments that the real one lacks, so this one's may not be real."]}, "run_times": {"relaxation_and_ground_state": ["The learned potential PET-OMat, first guess at the structure, which DFT may not use (10 atoms): 10 s on 4 vCPUs (AMD EPYC).", "r²SCAN single point, 8 runs: from 11 s (10 atoms, 256 k-points, light settings) to 67 s (20 atoms, 128 k-points, spin-polarised, light settings) on 4 vCPUs (AMD EPYC), summing to 4.2 min.", "r²SCAN single point, 6 runs (spin-polarised): from 12 s (10 atoms, 784 k-points) to 75 s (40 atoms, 64 k-points, light settings) on 16 vCPUs (AMD EPYC), summing to 3.1 min.", "r²SCAN relaxation (10 atoms, 288 k-points, spin-polarised, 5 steps): 12 s on 16 vCPUs (AMD EPYC).", "r²SCAN single point with band energies (20 atoms, 392 k-points, bands at 100 k-points, spin-polarised): 69 s on 16 vCPUs (AMD EPYC).", "r²SCAN single point with density of states (20 atoms, 98 k-points, 784-point k-mesh for the density of states, spin-polarised): 33 s on 16 vCPUs (AMD EPYC).", "r²SCAN+SOC single point with density of states (20 atoms, 98 k-points, 784-point k-mesh for the density of states): 2.0 min on 16 vCPUs (AMD EPYC).", "Together these used 2.2 vCPU-hours."]}}